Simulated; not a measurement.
{"formula": "InGa2As3", "space_group": "Cc", "property": "point defect", "of": {"defect": "Ga on In's site"}, "method": {"name": "DD-RSH-CAM supercell at one k-point, with the atoms held where r²SCAN+rVV10 left them after a search in PBEsol, and corrected for its size", "program": "VASP 6.6.1, with our DFT code for the band gap and the permittivities, and pydefect 0.10.1 for the correction", "known_error": "This sort of defect wasn't checked systematically, but donors' levels deeper than 0.1 eV were 0.4 eV from measured ones on average, and anion vacancies' 0.2 eV."}, "notes": ["Charges from +2 to −2 were calculated, in a supercell of 48 atoms whose images lie 10.8 Å apart. There, at one mean-value k-point, away from Γ, VASP relaxed 15 defect structures with PBEsol, and then, with r²SCAN+rVV10, the best at each charge that the defect held. A relaxation stops, often at its first step in the second functional, once it is predicted to gain under 4 meV more in the first or 8 meV in the second, and that gain is counted. One that runs out of steps may have up to 50 meV left. The size correction (after Kumagai and Oba) uses a static permittivity of 14.3 to 14.4 by axis.", "An electron that might trap itself beside it wasn't sought. Only the nearest neighbours are listed, so longer bonds may be left out."], "caution": "The crystal's structure or ground state is in some doubt; see the notes after the results.", "values": {"host_band_gap_eV": 1.15, "stable_charges": [0], "transition_levels": []}, "structure": {"cell": {"a": 7.085, "b": 12.295, "c": 7.073, "beta": 109.27}, "sites": [["In", "4a", 0, 0.086, 0], ["Ga", "4a", 0.0003, 0.417, -0.0001], ["Ga", "4a", 0.4992, 0.246, -0.0006], ["As", "4a", 0.364, 0.4071, 0.1102], ["As", "4a", 0.3675, 0.2399, 0.6302], ["As", "4a", 0.3918, 0.0817, 0.1321]], "relaxed_in": "r²SCAN+rVV10", "starting_structure": "a calculated one from the Alexandria database"}, "ground_state": {"method": "r²SCAN+rVV10", "program": "our DFT code", "energy_above_hull_meV_per_atom": 11, "magnetic_order": "none"}, "notes_on_the_results": {"notes": ["VASP then ran DD-RSH-CAM on one of the defect's structures and on the perfect cell, with the atoms held. Those are the states that were stable in r²SCAN or might become so, and the hybrid hasn't tested any other charge. The valence-band top is the perfect cell's highest level, moved by r²SCAN's step from its k-point to the true top, and the gap of 1.2 eV is DD-RSH-CAM's by our DFT code. DD-RSH-CAM's share of exact exchange falls from 100% at short range to 8% at long range, which is the inverse of the crystal's electronic permittivity, and is half way between at 0.4 Å.", "The defect is neutral at every Fermi level, with no level found in the gap. No positive state was found to be stable in the gap. No negative state was found to be stable in the gap.", "Counting from the valence-band top, the study from r²SCAN+rVV10's energies, in HSE06's gap of 1.0 eV, has no level in the gap.", "At a charge of 0, it has 4 As at 2.46 to 2.49 Å, where In had 4 As at 2.62 Å.", "The remaining notes are on the crystal's structure and ground state.", "At its size, the gap in r²SCAN+rVV10 is typically 20 to 40% too narrow, by our tests, and can be under half the real one."]}, "run_times": {"this_property": ["Our DFT code, r²SCAN DFPT permittivity and Born charges with their ground state (12 atoms, 135 k-points, further k-points of its own for the field's response): 2.9 min on 16 vCPUs (AMD EPYC).", "Our DFT code, RPA@r²SCAN dielectric matrix at one q-point with its ground state (12 atoms, 3 k-points, 1,213 empty bands, 150 eV screening cutoff): 49 s on 16 vCPUs (AMD EPYC).", "Our DFT code, DD-RSH-CAM single point (12 atoms, 4×4×4 k-mesh): 4.7 min on 16 vCPUs (AMD EPYC).", "Our DFT code, DD-RSH-CAM's screened stand-in single point with band energies (12 atoms, 4×4×4 k-mesh, bands at 2 k-points): 5.9 min on 16 vCPUs (AMD EPYC).", "Our DFT code, r²SCAN single point, 2 runs (12 atoms): 11 s (36 k-points) and 29 s (135 k-points) on 4 vCPUs (AMD EPYC).", "Our DFT code, r²SCAN single point with band energies (12 atoms, 100 k-points, bands at 150 k-points): 32 s on 16 vCPUs (AMD EPYC).", "Our DFT code, r²SCAN single point with band energies, 2 runs (12 atoms): 19 s (4×4×4 k-mesh, bands at 4 k-points) and 25 s (100 k-points, bands at 5 k-points) on 4 vCPUs (AMD EPYC).", "Our DFT code, HSE06 single point with band energies (12 atoms, 4×4×4 k-mesh, bands at 2 k-points): 3.1 min on 16 vCPUs (AMD EPYC).", "Our DFT code, r²SCAN DFPT Γ-point phonons, permittivity and Born charges with their ground state (12 atoms, 135 k-points, further k-points of its own for the field's response): 3.8 min on 16 vCPUs (AMD EPYC).", "pydefect, finite-size charge corrections, 13 runs: 2 to 3 s each on 4 vCPUs (AMD EPYC), summing to 29 s.", "Its runs, timed or not, include those on the perfect crystal, and the semilocal search for the defect's structures."]}}